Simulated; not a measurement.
{"formula": "NiMn3O8", "space_group": "R-3m", "property": "electric field gradients and quadrupole couplings", "method": {"name": "r²SCAN+U (U = 2.4 eV on Ni and 1.7 eV on Mn)", "program": "our DFT code", "known_error": "In our tests on 74 crystals, none a known magnet or with a U, 83 quadrupole couplings lay typically 10% from the measured ones, but small ones can be far off, and in four salts with nearly degenerate d orbitals Fe's Mössbauer splittings were mostly 1.6 to 3 times too large."}, "notes": ["The gradients are for atoms at rest. Vzz is the tensor's principal value of largest size. A coupling is the size of eQVzz/h, for the isotope's tabulated quadrupole moment Q (Stone, IAEA, INDC(NDS)-0833, 2021). A site's number counts its element's sites in the structure's order.", "The gradient at Ni is less sure than the known error says. In our repeats of gradients over 0.3 × 10²¹ V/m² that passed our other checks, our DFT code's and VASP's sizes differed by over a quarter at 17 of 48 sites of Ni and 12 of 44 of Ir, against 4% of all others.", "The gradients are those of the magnetic state, whose order, uneven filling of the orbitals or slight distortion can give a site a gradient or an asymmetry that the structure's symmetry forbids. Where it makes a site's atoms differ, the largest is given. An NQR line leaves out the hyperfine field of that order, which would split it.", "The remaining notes are on the crystal's structure and ground state.", "In our tests on oxides, the gap in r²SCAN with a U missed measured ones by 0.5 eV on average, and was about as often too wide as too narrow.", "r²SCAN+U can choose the wrong magnetic order, or give one to a crystal that really has none."], "caution": "Some of these results are doubtful; see the notes after them.", "structure": {"cell": {"a": 5.706, "c": 13.668}, "sites": [["Ni", "3a", 0, 0, 0], ["Mn", "9d", 0.5, 0, 0.5], ["O", "6c", 0, 0, 0.2373], ["O", "18h", 0.1468, 0.8532, 0.0866]], "relaxed_in": "r²SCAN+U (U = 2.4 eV on Ni and 1.7 eV on Mn)", "starting_structure": "a calculated one from the Alexandria database"}, "values": {"sites": {"Ni": {"Vzz_1e21_V_per_m2": 1.8, "asymmetry": 0.0, "isotope": "61Ni", "quadrupole_coupling_size_MHz": 7.05, "highest_NQR_line_MHz": 3.53}, "Mn": {"Vzz_1e21_V_per_m2": -2.85, "asymmetry": 0.3, "Vzz_axis": "at 49° to its shortest bond (to O)", "isotope": "55Mn", "quadrupole_coupling_size_MHz": 22.7, "highest_NQR_line_MHz": 6.7}, "O1": {"Vzz_1e21_V_per_m2": -3.94, "asymmetry": 0.0, "isotope": "17O", "quadrupole_coupling_size_MHz": 2.44, "highest_NQR_line_MHz": 0.731}, "O2": {"Vzz_1e21_V_per_m2": 5.78, "asymmetry": 0.82, "isotope": "17O", "quadrupole_coupling_size_MHz": 3.58, "highest_NQR_line_MHz": 0.975}}}, "ground_state": {"method": "r²SCAN+U", "program": "our DFT code", "energy_above_hull_meV_per_atom": 122, "magnetic_order": "antiferromagnetic"}, "notes_on_the_results": {"notes": ["By Löwdin's projections, Mn's d orbitals hold 4.97 electrons, and dxy + dx²−y² − (dxz + dyz)/2 − dz² is −0.01, with z along the axis of Vzz. These counts move charge from anions to cations, so they compare only between sites with like neighbours, and to about 0.03 electron. A positive imbalance makes Vzz more positive, but uneven p orbitals, which aren't counted, often outweigh it.", "Where the asymmetry is near 1, Vzz's sign and axis say little.", "The remaining notes are on the crystal's structure and ground state.", "Another structure of this formula, one from the Materials Project in space group R-3m too but with its atoms arranged differently, lies 9 meV per atom below the crystal."]}, "run_times": {"this_property": ["Our DFT code, r²SCAN+U single point with electric field gradients (24 atoms, 200 k-points, spin-polarised): 26 s on 16 vCPUs (Intel Xeon).", "Our DFT code, r²SCAN+U single point (24 atoms, 200 k-points, spin-polarised): 47 s on 16 vCPUs (Intel Xeon).", "Together these used 19 vCPU-minutes."]}}